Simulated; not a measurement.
{"formula": "Ba3Lu4O9", "space_group": "R32", "property": "Seebeck coefficient against doping and temperature", "of": {"carriers": "electrons"}, "method": {"name": "Boltzmann equation at a constant relaxation time, on r²SCAN's bands with spin–orbit coupling", "program": "The DFT code and BoltzTraP2 26.3.1", "known_error": "In our only tests with gaps over 1 eV in r²SCAN, on three oxides and TiCoSb, whose gaps reach 2.2 eV, it fell short of all 14 measured coefficients, typically by a third. Our checks add no k-points between the lines that a note describes, so a value can occasionally be off by several times what they show, above all where many bands cross near an edge, as in a supercell."}, "notes": ["Each mass is that of one parabolic band with as many electrons and the same conductivity or Seebeck coefficient.", "The values without an axis are for grains of all orientations side by side.", "While one sign of carrier conducts, the coefficient depends on how the relaxation time changes with energy, and not on its length. The second set of values has scattering in proportion to the density of states, which in doped crystals missed measurements by more, nearly always falling short, and sometimes had the wrong sign.", "The highest power factor is sought among the dopings of 10¹⁷ to 10²¹ per cm³ that give the coefficient the carriers' own sign, and leave the Fermi level within 0.5 eV of the gap.", "Doping only moves the Fermi level in the static crystal's bands, which is crude at 10²¹ per cm³. Phonon drag and polarons are left out, and whether the crystal can be so doped or so heated isn't calculated.", "The remaining notes are on the crystal's structure and ground state.", "The gap in r²SCAN is typically 20 to 30% too narrow, by our tests."], "values": {"net_doping_per_cm3": [1e+18, 1e+19, 1e+20, 1e+21], "seebeck_coefficient_microvolt_per_K": {"300 K": [-606, -413, -251, -116], "600 K": [-737, -539, -343, -154], "900 K": [-766, -568, -369, -169]}, "seebeck_coefficient_with_scattering_by_density_of_states_microvolt_per_K": {"300 K": [-447, -252, -75, 9], "600 K": [-603, -405, -212, -68], "900 K": [-684, -486, -291, -126]}, "seebeck_coefficient_by_axis_microvolt_per_K": {"a": {"300 K": [-603, -410, -248, -109], "600 K": [-730, -532, -336, -146], "900 K": [-759, -560, -362, -162]}, "c": {"300 K": [-609, -416, -254, -122], "600 K": [-744, -545, -350, -161], "900 K": [-772, -574, -375, -175]}}, "conductivity_over_relaxation_time_1e18_per_ohm_m_s": {"300 K": [0.019, 0.18, 1.5, 10], "600 K": [0.0098, 0.098, 0.95, 8.0], "900 K": [0.0074, 0.074, 0.73, 6.4]}, "conductivity_over_relaxation_time_by_axis_1e18_per_ohm_m_s": {"a": {"300 K": [0.014, 0.14, 1.2, 7.5], "600 K": [0.007, 0.07, 0.68, 5.5], "900 K": [0.0051, 0.051, 0.5, 4.3]}, "c": {"300 K": [0.028, 0.28, 2.3, 16], "600 K": [0.015, 0.15, 1.5, 13], "900 K": [0.012, 0.12, 1.2, 11]}}, "fermi_level_above_the_conduction_band_bottom_eV": {"300 K": [-0.1, -0.04, 0.02, 0.1], "600 K": [-0.3, -0.18, -0.06, 0.07], "900 K": [-0.52, -0.34, -0.16, 0.03]}, "conductivity_mass_in_electron_masses": {"300 K": [1.5, 1.5, 1.8, 2.7], "600 K": [2.9, 2.9, 3.0, 3.5], "900 K": [3.8, 3.8, 3.9, 4.4]}, "seebeck_mass_in_electron_masses": {"300 K": [2.4, 2.5, 3.2, 4.3], "600 K": [3.3, 3.3, 3.3, 3.2], "900 K": [2.7, 2.7, 2.7, 2.4]}, "highest_power_factor_over_relaxation_time_1e10_W_per_m_K2_s": {"300 K": 15, "600 K": 20, "900 K": 19}, "doping_at_that_power_factor_per_cm3": {"300 K": 6e+20, "600 K": 7e+20, "900 K": 7e+20}, "seebeck_coefficient_at_that_power_factor_microvolt_per_K": {"300 K": -150, "600 K": -186, "900 K": -196}, "gap_of_these_bands_eV": 3.41}, "structure": {"cell": {"a": 5.999, "c": 24.889}, "sites": [["Ba", "3a", 0, 0, 0], ["Ba", "6c", 0, 0, 0.4183], ["Lu", "6c", 0, 0, 0.157], ["Lu", "6c", 0, 0, 0.2819], ["O", "9d", 0.5498, 0, 0], ["O", "18f", 0.0121, 0.4611, 0.4436]], "relaxed_in": "r²SCAN", "starting_structure": "a calculated one from the Open Quantum Materials Database"}, "ground_state": {"method": "r²SCAN", "program": "dft", "energy_above_hull_meV_per_atom": 8, "magnetic_order": "none"}, "notes_on_the_results": {"notes": ["The bands have a gap of 3.41 eV, against a gap of 3.60 eV without spin–orbit coupling.", "Within 0.3 eV of their bottom, the conduction bands have minima at Γ (one valley) and at the zone-boundary point k = (0.5, 0, 0.5) (3 valleys, 0.07 eV higher). Here k is in the reciprocal axes of the conventional cell. Valleys with a barrier of under 15 meV between them count as one. Where two bands cross, the interpolation can make the crossing look like a valley.", "The sums count the calculated bands' states within 1.2 eV of the band edges, with BoltzTraP2's limit on the Fermi function's argument (fd._FD_XMAX) set to 60. For the second set, our script finds the mean squared velocity at each energy in bins of 0.005 meV, on up to eight randomly shifted k-meshes.", "BoltzTraP2 interpolated the bands from 335 k-points that symmetry leaves distinct, and misses further points near the edges by about 1 meV. The crystal's lattice planes lie up to 8.3 Å apart, so each k-point near a band edge was put on a line of 16 across the zone, at right angles to those planes. As a check, the sums were repeated with lines of half as many, and with a Fourier series that is smoother from one line to the next, each time with other random shifts. That changes the given tables of Seebeck coefficients and conductivities by 1% or less, with a coefficient's size taken as at least 86 μV/K and at most 500.", "The remaining notes are on the crystal's structure and ground state.", "The crystal lies 8 meV per atom above another structure of this formula, one from the Materials Project in space group R3."]}, "run_times": {"this_property": ["r²SCAN+SOC single point with band energies, 5 runs (16 atoms, 49 k-points): from 24 s (bands at 12 k-points) to 4.4 min (bands at 130 k-points) on 16 vCPUs, summing to 10 min.", "BoltzTraP2, band interpolation and Boltzmann transport, 3 runs (16 atoms, 46 bands): from 81 s (211 irreducible k-points) to 1.8 min (335 irreducible k-points) on 4 vCPUs (Intel Xeon), summing to 4.7 min.", "BoltzTraP2, band interpolation and search for valleys (16 atoms, 46 bands, 81 irreducible k-points): 3 s on 4 vCPUs (AMD EPYC).", "Together these used 3.0 vCPU-hours."]}}